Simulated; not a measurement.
{"formula": "Sr2Zn2O2SeS", "space_group": "P3m1", "property": "Bader charges", "method": {"name": "r²SCAN, with Bader's analysis of the density", "program": "our DFT code", "known_error": "In our tests on over 100 crystals, our DFT code's and VASP's mean charges of an element differed by 0.01 e in the median, and by about 0.3 e at most, in perchlorates, where our DFT code's match a calculation with all the electrons."}, "notes": ["Sites are numbered by element in the order of the structure's list, and are given only where an element's atoms differ by 0.05 e or more.", "A Bader charge is not an oxidation state: in a salt it's usually smaller, and in an alloy it also counts how the atoms share the space.", "Our own script averages the atoms' charges, and gives any maximum of the density on a bond between two like atoms of a non-metal or metalloid to those atoms.", "The remaining notes are on the crystal's structure and ground state.", "The gap in r²SCAN is typically 20 to 30% too narrow, by our tests."], "values": {"mean_charges_e": {"Sr": 1.57, "Zn": 0.98, "O": -1.42, "Se": -1.08, "S": -1.18}, "charges_of_unlike_sites_e": {"Zn1": 1.02, "Zn2": 0.93}, "mean_basin_volumes_Å3": {"Sr": 18.1, "Zn": 13.4, "O": 17.7, "Se": 31.9, "S": 28.9}}, "structure": {"cell": {"a": 3.968, "c": 11.684}, "sites": [["Sr", "1a", 0, 0, 0], ["Sr", "1b", "1/3", "2/3", 0.4887], ["Zn", "1c", "2/3", "1/3", 0.2643], ["Zn", "1c", "2/3", "1/3", 0.7754], ["O", "1c", "2/3", "1/3", 0.4257], ["O", "1c", "2/3", "1/3", 0.9369], ["Se", "1a", 0, 0, 0.6931], ["S", "1b", "1/3", "2/3", 0.1945]], "relaxed_in": "r²SCAN", "starting_structure": "a calculated one from the Open Quantum Materials Database"}, "ground_state": {"method": "r²SCAN", "program": "our DFT code", "energy_above_hull_meV_per_atom": 3, "magnetic_order": "none"}, "run_times": {"this_property": ["Our DFT code, r²SCAN single point with Bader charges (8 atoms, 288 k-points): 15 s on 4 vCPUs (AMD EPYC)."]}}